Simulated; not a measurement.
{"formula": "Cs2LiAl3F12", "space_group": "R-3m", "property": "Seebeck coefficient against doping and temperature", "of": {"carriers": "holes"}, "method": {"name": "Boltzmann equation at a constant relaxation time, on HSE06's bands with spin–orbit coupling, as our own script fitted them to its levels and r²SCAN's", "program": "The DFT code and BoltzTraP2 26.3.1", "known_error": "In our only tests with gaps over 1 eV in r²SCAN, on three oxides and TiCoSb, whose gaps reach 2.2 eV, it fell short of all 14 measured coefficients, typically by a third."}, "notes": ["BoltzTraP2 interpolated the bands from 43 k-points that symmetry leaves distinct, and misses further points near the edges by about 4 meV.", "Each mass is that of one parabolic band with as many holes and the same conductivity or Seebeck coefficient.", "The values without an axis are for grains of all orientations side by side.", "While one sign of carrier conducts, the coefficient depends on how the relaxation time changes with energy, and not on its length. The second set of values has scattering in proportion to the density of states, which in doped crystals missed measurements by more, nearly always falling short, and sometimes had the wrong sign.", "Doping only moves the Fermi level in the static crystal's bands, which is crude at 10²¹ per cm³. Phonon drag and polarons are left out, and whether the crystal can be so doped or so heated isn't calculated.", "The remaining notes are on the crystal's structure and ground state.", "The gap of a halide in r²SCAN is typically 25 to 35% too narrow, by our tests."], "caution": "Some of these results are doubtful; see the notes after them.", "values": {"net_doping_per_cm3": [1e+18, 1e+19, 1e+20, 1e+21], "seebeck_coefficient_microvolt_per_K": {"300 K": [840, 642, 443, 245], "600 K": [902, 703, 505, 307], "900 K": [935, 737, 538, 340]}, "seebeck_coefficient_with_scattering_by_density_of_states_microvolt_per_K": {"300 K": [823, 625, 427, 231], "600 K": [904, 706, 508, 311], "900 K": [947, 749, 551, 353]}, "seebeck_coefficient_by_axis_microvolt_per_K": {"a": {"300 K": [836, 638, 439, 242], "600 K": [905, 707, 509, 311], "900 K": [942, 744, 546, 348]}, "c": {"300 K": [848, 649, 451, 251], "600 K": [894, 696, 498, 299], "900 K": [921, 723, 525, 326]}}, "conductivity_over_relaxation_time_1e18_per_ohm_m_s": {"300 K": [0.0017, 0.017, 0.17, 1.6], "600 K": [0.0011, 0.011, 0.11, 1.1], "900 K": [0.00087, 0.0087, 0.087, 0.85]}, "conductivity_over_relaxation_time_by_axis_1e18_per_ohm_m_s": {"a": {"300 K": [0.0016, 0.016, 0.16, 1.5], "600 K": [0.0011, 0.011, 0.1, 1.0], "900 K": [0.00086, 0.0086, 0.086, 0.85]}, "c": {"300 K": [0.0018, 0.018, 0.18, 1.7], "600 K": [0.0012, 0.012, 0.12, 1.1], "900 K": [0.00089, 0.0089, 0.089, 0.87]}}, "fermi_level_below_the_valence_band_top_eV": {"300 K": [-0.21, -0.15, -0.09, -0.03], "600 K": [-0.46, -0.34, -0.22, -0.1], "900 K": [-0.73, -0.55, -0.37, -0.19]}, "conductivity_mass_in_electron_masses": {"300 K": [17, 17, 17, 18], "600 K": [26, 26, 26, 27], "900 K": [32, 32, 32, 33]}, "seebeck_mass_in_electron_masses": {"300 K": [15, 15, 15, 14], "600 K": [12, 12, 12, 12], "900 K": [10, 10, 10, 10]}, "highest_power_factor_over_relaxation_time_1e10_W_per_m_K2_s": {"300 K": 9.6, "600 K": 10, "900 K": 9.9}, "doping_at_that_power_factor_per_cm3": {"300 K": 1e+21, "600 K": 1e+21, "900 K": 1e+21}, "seebeck_coefficient_at_that_power_factor_microvolt_per_K": {"300 K": 245, "600 K": 307, "900 K": 340}, "gap_of_these_bands_eV": 9.62}, "structure": {"cell": {"a": 6.974, "c": 17.488}, "sites": [["Cs", "6c", 0, 0, 0.373], ["Li", "3a", 0, 0, 0], ["Al", "9d", 0.5, 0, 0.5], ["F", "18h", 0.1255, 0.8745, 0.1821], ["F", "18h", 0.1385, 0.8615, 0.9317]], "relaxed_in": "r²SCAN", "starting_structure": "a measured one from the Crystallography Open Database"}, "ground_state": {"method": "r²SCAN", "program": "dft", "energy_above_hull_meV_per_atom": 0, "magnetic_order": "none"}, "notes_on_the_results": {"notes": ["The holes are so heavy that they may hop rather than move in bands, which the calculation assumes.", "The bands are r²SCAN's, corrected by a fit to HSE06's own levels at 35 k-points. Near the edges the fit misses a point that is left out of it by about 2 meV, on average.", "The bands have a gap of 9.62 eV, against a gap of 8.33 eV in r²SCAN with spin–orbit coupling.", "Within 0.3 eV of their top, the valence bands have maxima at a point near k = (0.24, 0, 1.15) (one valley), at a point near k = (0, 0.31, 1.24) (one valley, 0.03 eV lower), at a point near k = (0.17, 0.17, 1.5) (6 valleys, 0.08 eV lower), at the zone-boundary point k = (0, 0, 1.5) (one valley, 0.09 eV lower) and further off at other points. Here k is in the reciprocal axes of the conventional cell. Valleys with a barrier of under 15 meV between them count as one.", "The highest power factor is sought among the dopings of 10¹⁷ to 10²¹ per cm³ that give the coefficient the carriers' own sign, and leave the Fermi level within 0.5 eV of the gap. At 300, 600 and 900 K it is still rising at one of those limits."]}, "run_times": {"this_property": ["r²SCAN+SOC single point with band energies, 5 runs (18 atoms, 50 k-points): from 6 s (bands at 3 k-points) to 22 s (bands at 52 k-points) on 16 vCPUs (AMD EPYC), summing to 63 s.", "Gaussian-process model of a hybrid's correction to the bands, 3 runs: 1 to 2 s each on 4 vCPUs (AMD EPYC), summing to 5 s.", "HSE06+SOC single point with band energies, 2 runs (18 atoms, 16 k-points, light settings): 1.7 min (bands at 13 k-points) and 2.6 min (bands at 18 k-points) on 16 vCPUs (AMD EPYC).", "BoltzTraP2, band interpolation and Boltzmann transport (18 atoms, 16 bands, 43 irreducible k-points): 8 s on 4 vCPUs (AMD EPYC).", "BoltzTraP2, band interpolation and search for valleys (18 atoms, 16 bands, 43 irreducible k-points): 3 s on 4 vCPUs (AMD EPYC).", "Together these used 87 vCPU-minutes."]}}